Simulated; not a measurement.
{"formula": "Cu6TaNbSe8", "space_group": "F-43m", "property": "effective masses", "method": {"name": "r²SCAN without spin–orbit coupling or phonons, as the bare bands' conductivity masses, averaged over each edge's carriers at 300 K", "program": "The DFT code and BoltzTraP2 26.3.1", "known_error": "In our tests against HSE06 with spin–orbit coupling, r²SCAN's mean masses were 8% off for the electrons of 12 semiconductors and 13% off for the holes of nine, which were mostly too light."}, "notes": ["The distance to the next band is the least at one k-point, among the states within 0.1 eV of the edge.", "Spin–orbit coupling on its heavy atoms can change the masses markedly.", "Spin–orbit coupling splits a degenerate valence top, and in our tests on nine cubic crystals made the holes' density-of-states mass 1.8 times lighter.", "The calculated cell is nearly 8 copies of a smaller one. That folds the bands, so the next band can be the same one, brought from another wavevector.", "The remaining notes are on the crystal's structure and ground state.", "r²SCAN puts Cu's and Ag's filled d levels too high, so such a compound's gap is typically 0.6 to 1.1 eV too narrow, and can close."], "values": {"electron_mass_mₑ": 1.2, "electron_density_of_states_mass_mₑ": 2.7, "effective_density_of_conduction_states_at_300_K_per_cm3": 1.1e+20, "distance_to_the_next_conduction_band_eV": 0.29, "hole_mass_mₑ": 0.82, "hole_density_of_states_mass_mₑ": 1.9, "effective_density_of_valence_states_at_300_K_per_cm3": 6.4e+19, "distance_to_the_next_valence_band_eV": 0.0}, "structure": {"cell": {"a": 11.33}, "sites": [["Cu", "24f", 0.2503, 0, 0], ["Ta", "4a", 0, 0, 0], ["Nb", "4b", 0.5, 0.5, 0.5], ["Se", "16e", 0.1245, 0.1245, 0.1245], ["Se", "16e", 0.6247, 0.6247, 0.6247]], "relaxed_in": "r²SCAN", "starting_structure": "a calculated one from the Materials Project"}, "ground_state": {"method": "r²SCAN", "program": "dft", "energy_above_hull_meV_per_atom": 0, "magnetic_order": "none"}, "notes_on_the_results": {"notes": ["Three bands meet at the valence top."]}, "run_times": {"this_property": ["r²SCAN single point with band energies, 2 runs (16 atoms, 3×3×3 k-mesh): 16 s (bands at 10 k-points) and 28 s (bands at 24 k-points) on 4 vCPUs (AMD EPYC).", "r²SCAN single point with band energies, 4 runs (16 atoms, 3×3×3 k-mesh): from 26 s (bands at 65 k-points) to 67 s (bands at 320 k-points) on 16 vCPUs (AMD EPYC), summing to 3.4 min.", "BoltzTraP2, band interpolation and Boltzmann transport (16 atoms, 9 bands, 205 irreducible k-points): 7 s on 4 vCPUs (AMD EPYC).", "Together these used 58 vCPU-minutes."]}}